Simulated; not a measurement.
{"formula": "Ca3Cu3(AsO4)4", "space_group": "P2_1/c", "property": "band gap", "method": {"name": "HSE06, without phonons or spin–orbit coupling", "program": "dft", "known_error": "In our tests on nine magnetic oxides of copper, HSE06's gap was always wider than the measured one, by 1.4 eV on average."}, "notes": ["The least direct gap is taken within one spin.", "Excitations within a partly filled d shell can absorb light far below this gap.", "Coordinates of k are in the reciprocal axes of the conventional cell.", "The remaining notes are on the crystal's structure and ground state.", "r²SCAN can choose the wrong magnetic order, or give one to a crystal that really has none."], "caution": "The crystal's structure or ground state is in some doubt; see the notes after the results.", "structure": {"cell": {"a": 9.106, "b": 5.042, "c": 16.767, "beta": 116.9}, "sites": [["Ca", "2a", 0, 0, 0], ["Ca", "4e", 0.3055, 0.0342, 0.2679], ["Cu", "2d", 0.5, 0, 0.5], ["Cu", "4e", 0.2081, 0.528, 0.3809], ["As", "4e", 0.0398, 0.514, 0.1595], ["As", "4e", 0.4357, 0.5105, 0.5939], ["O", "4e", 0.0353, 0.6535, 0.6438], ["O", "4e", 0.106, 0.1518, 0.5965], ["O", "4e", 0.1452, 0.5884, 0.8501], ["O", "4e", 0.1911, 0.0453, 0.766], ["O", "4e", 0.2529, 0.5685, 0.5043], ["O", "4e", 0.4192, 0.1974, 0.9216], ["O", "4e", 0.4384, 0.6188, 0.6878], ["O", "4e", 0.4994, 0.1906, 0.6009]], "relaxed_in": "r²SCAN", "starting_structure": "a measured one from the Crystallography Open Database"}, "values": {"band_gap_eV": 4.02, "gap_type": "between opposite spins", "valence_top_at": "Γ", "conduction_bottom_at": "zone-boundary point k = (0, 0, 0.5)", "least_direct_gap_eV": 4.09, "least_direct_gap_at": "zone-boundary point k = (0, 0.5, 0)", "sizes_of_the_largest_moments_within_atomic_spheres_μB": {"Cu": 0.76}}, "ground_state": {"method": "r²SCAN", "program": "dft", "energy_above_hull_meV_per_atom": 7, "band_gap_eV": 1.53, "magnetic_order": "ferrimagnetic", "kind_of_order_is_decided_in_this_method": false}, "notes_on_the_results": {"notes": ["The valence top is in the majority spin, and the conduction bottom in the other.", "At their nearest, the two edges' k-points lie 0.21 Å⁻¹ apart.", "The remaining notes are on the crystal's structure and ground state.", "The magnetic order is undecided, since the lowest states are too close to rank with confidence."]}, "run_times": {"this_property": ["HSE06 single point with band energies (52 atoms, 12 k-points, bands at 7 k-points, spin-polarised): 2.1 min on 32 vCPUs (AMD EPYC)."]}}